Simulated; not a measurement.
{"step": "Al(N(CH3)2)F2* → Al(N(CH3)2)F* + F*", "face": "RuAl(110)", "about": "Part of a network of reactions for the thermal atomic layer deposition of RuAl on itself. The slab was cut from the crystal at rev-vdW-DF2's lattice (a = 2.993 Å), and is 6.3 Å thick, with its lowest 50% of atoms held and Al and Ru outermost. In rev-vdW-DF2 its surface energy is 42% above that of the lowest face that was tried, (100), at chemical potentials midway between those of the film's equilibria with its two neighbouring solids. In rev-vdW-DF2's tests of this slab with Cl, CO and an adatom, a finer k-mesh than the energies' moved an energy of adsorption by up to 0.007 eV (0.4%), a wider cell (where the site was the same) by 0.01 eV (0.6%), and more held layers by 0.05 eV (2.7%), where the percentages are of those energies' mean size. The clean slab has no moment in rev-vdW-DF2, but r²SCAN+rVV10 has a magnetic state that is 1 meV an atom lower, which isn't used.", "method": "Plane-wave PAW DFT in our DFT code. rev-vdW-DF2 made the structures and vibrations, from starts that learned potentials proposed, and r²SCAN+rVV10, optB88-vdW and RPBE are single points on those structures. optB88-vdW is close kin to rev-vdW-DF2, so their agreement shows little, and RPBE has no dispersion, so it binds large fragments too weakly. A star marks what is adsorbed. Each fragment is alone in its cell on a clean face, where a film that grows is crowded and rough. Energies are electronic, with no zero-point energy unless they say so. The slab is Al32Ru32, with its lowest 32 atoms held, in a cell of 1.01 nm² by 22.5 Å, with a dipole correction. Its k-mesh is 2×2 shifted for structures and 3×3 for energies, which are extrapolated from a Gaussian smearing of 0.2 eV. Each energy had a search for lower electronic states. rev-vdW-DF2's also tested for a magnet, and the other methods have spin only where it found one. Wavenumbers are with the slab held still, so by the reduced mass the stretch of a bond to one of its atoms is too low, by up to about half where that atom is much the lighter. Reactants and products are each at their lowest found, and apart, from runs that aren't among those timed here. Free molecules and solids were relaxed in rev-vdW-DF2 too, in cells and meshes of their own, and each method has one cutoff for them and the slab. Atoms count as bonded within 1.22 times the sum of their covalent radii plus 0.1 Å, and hollows of different stacking aren't told apart.", "search": "The learned potential PET-MAD began 18 scans and 40 guesses with the bonds half made, and refined the lowest, which it also tried at 24 other places. Another learned potential climbed from 32 copies of the lowest tops. DFT tried 2 of the lowest paths, and a lower one may exist. Moves between sites and conformers are taken to be faster than the step. One calculator jumped between all these structures, which is the likely cause of any warning on its trajectory's energy.", "known_errors": ["Against 15 barriers of small molecules on Ru, Rh, Ir and NiAl, derived from measurements (three are those of functionals that match molecular beams, one of them RPBE), the mean absolute error was 0.41 eV (46% of the mean size) in rev-vdW-DF2, 0.50 (55%) in r²SCAN+rVV10, 0.35 (39%) in optB88-vdW and 0.16 (18%) in RPBE. On average rev-vdW-DF2 put the 7 from the gas 0.56 eV (77%) too low, the 5 splittings on the surface 0.29 eV (31%) too low and the 3 recombinations 0.28 eV (22%) too high. In rev-vdW-DF2, 29 differences between them of over 0.2 eV (0.87 on average) were 58% off, and 86% had the right sign. So rev-vdW-DF2 missed our pass mark (0.2 eV and 25%, with differences under 50% off and 85% right in sign). RPBE met it. Trends between faces are barely tested. No measured case had a halogen, a precursor or a large ligand, or was on Mo or a silicide.", "In all 26 whole reactions that were checked against tabulated enthalpies (of metal halides, carbonyls and RuO₄), all four methods put the way from the gaseous precursor to the film too far uphill, by a mean 1.6 to 1.9 eV a molecule (47% to 57% of the mean size). Their spread doesn't show this error, and how it's shared among the steps is unknown.", "A random 162 steps were searched again on PET-MAD alone, about three times as hard and from another seed. In rev-vdW-DF2 its top was over 0.1 eV lower (about 14% of a typical barrier) in 24, and that much higher in 11. Only 10 of the lower ones were converged saddles that lead to the products, and those were at most 0.5 eV lower.", "As a test of the program alone, VASP made r²SCAN+rVV10 single points on the same structures for 1099 steps of smaller fragments without spin. Its barriers differed from our DFT code's by a mean 0.004 eV (0.6% of their mean size), and by at most 0.03."], "outcome": "The top is a saddle that was converged on DFT's forces, with a negative curvature along its mode. DFT relaxations from its two sides gave the structures before and after it. Those could stop at 0.05 eV/Å, so either may be a shelf and no true minimum.", "top_above_the_reactants_eV": {"rev-vdW-DF2": 0.79, "r²SCAN+rVV10": 0.92, "optB88-vdW": 0.78, "RPBE": 0.7, "range": "0.22 eV, 28% of their mean size (0.14 eV without RPBE)"}, "top_above_the_free_molecule_eV": {"rev-vdW-DF2": -1.54, "r²SCAN+rVV10": -1.68, "optB88-vdW": -1.57, "RPBE": -0.39, "range": "1.29 eV, 100% of their mean size (0.14 eV without RPBE)", "signs": "agree"}, "reaction_energy_eV": {"rev-vdW-DF2": 0.63, "r²SCAN+rVV10": 0.71, "optB88-vdW": 0.66, "RPBE": 0.62, "range": "0.09 eV, 14% of their mean size (0.08 eV without RPBE)", "signs": "agree"}, "rates": {"about": "By transition-state theory, at kT/h over the highest in free energy of the top and the two sides, with no tunnelling, diffusion or count of equivalent paths. Where two fragments meet, a constant is per site, and is to be multiplied by both coverages. The adsorbate's atoms vibrate harmonically on a rigid slab, with imaginary modes and those under 50 cm⁻¹ raised to that, which understates the entropy of what is loosely bound.", "°C": [200, 300, 400], "forward": {"rev-vdW-DF2_zero_point_change_to_the_top_eV": -0.03, "rev-vdW-DF2_prefactor_over_the_top_at_300_°C_per_s": "2.1e+13", "log10_rate_constant_per_s": {"rev-vdW-DF2": [5.2, 6.7, 7.7], "r²SCAN+rVV10": [3.8, 5.5, 6.7], "optB88-vdW": [5.3, 6.7, 7.8], "RPBE": [6.1, 7.4, 8.3], "range": [2.3, 1.9, 1.6], "range_without_RPBE": [1.5, 1.2, 1.1]}}, "backward": {"rev-vdW-DF2_zero_point_change_to_the_top_eV": 0.0, "rev-vdW-DF2_prefactor_over_the_top_at_300_°C_per_s": "3.2e+12", "log10_rate_constant_per_s": {"rev-vdW-DF2": [10.9, 11.2, 11.4], "r²SCAN+rVV10": [10.2, 10.6, 10.9], "optB88-vdW": [11.3, 11.5, 11.6], "RPBE": [11.7, 11.8, 11.9], "range": [1.5, 1.2, 1.0], "range_without_RPBE": [1.1, 0.9, 0.7]}}, "from_the_gas": {"about": "Of an ideal gas that is trapped at every collision, and then either leaves or takes this step, on 15 sites a nm².", "collisions_per_site_and_s_at_10_Pa": [7700.0, 7000.0, 6500.0], "log10_chance_per_collision": {"rev-vdW-DF2": [0.0, 0.0, 0.0], "r²SCAN+rVV10": [0.0, 0.0, 0.0], "optB88-vdW": [0.0, 0.0, 0.0], "RPBE": [-1.2, -1.7, -2.1], "range": [1.2, 1.7, 2.1], "range_without_RPBE": [0.0, 0.0, 0.0]}}}, "in_rev-vdW-DF2": {"apart": {"Al(N(CH3)2)F2*": "Al to 1 Al and 2 Ru; N to 1 Ru; F to 1 Al", "Al(N(CH3)2)F*": "Al to 2 Al and 2 Ru; N to 1 Ru", "F*": "F to 2 Al"}, "along_the_path": {"before": {"eV_against_the_top_on_the_structures_mesh": -0.78, "parting_Al1–F11_Å": 1.81, "bonded": "Al to 1 Al and 2 Ru; N to 1 Ru; F to 1 Al"}, "top": {"eV_against_the_top_on_the_structures_mesh": 0.0, "parting_Al1–F11_Å": 2.62, "bonded": "Al to 2 Al and 2 Ru; N to 1 Ru; F to 1 Al"}, "after": {"eV_against_the_top_on_the_structures_mesh": -0.15, "parting_Al1–F11_Å": 3.87, "bonded": "Al to 2 Al and 2 Ru; N to 1 Ru; F to 1 Al"}}, "at_the_top": {"bonds_to_the_slab_Å": {"Al1–Ru(s)": [2.4, 2.92], "Al1–Al(s)": [3.08, 3.17], "N6–Ru(s)": [2.23], "F11–Al(s)": [1.79]}, "own_bonds_Å": {"Al1–N6": 1.92, "C2–N6": 1.48, "N6–C7": 1.48, "Al1–F12": 1.67}, "bader_charge_e": -0.21, "bader_charges_e": {"Al1": 2.19, "C2": 0.3, "N6": -1.26, "C7": 0.3, "F11": -0.89, "F12": -0.88}, "work_function_eV": {"clean": 4.91, "with_it": 5.02}, "d_band_centre_of_the_bonded_atoms_when_clean_eV": -0.83, "largest_move_of_a_slab_atom_Å": 0.32, "wavenumbers_cm-1": "104i 42 60 71 86 112 140 181 194 221 249 286 291 367 427 467 533 786 896 1005 1068 1100 1124 1199 1384 1409 1416 1431 1434 1449 2884 2897 2941 2955 2964 2991", "structure_Å": "Al1 0.00 0.00 2.10; C2 2.47 1.13 3.06; H3 2.29 0.89 4.13; H4 3.18 1.98 3.01; H5 2.94 0.26 2.58; N6 1.19 1.48 2.40; C7 0.57 2.57 3.18; H8 1.18 3.49 3.11; H9 0.47 2.28 4.24; H10 -0.43 2.81 2.79; F11 1.00 -2.42 1.90; F12 -0.73 -0.36 3.55; Al(s) 2.10 -0.57 -0.08; Al(s) -1.38 1.92 -0.01; Ru(s) 1.23 1.84 0.20; Ru(s) -0.57 -0.53 -0.18; Al(s) 0.36 -2.93 0.31"}}, "notes": ["No barrier was sought between the gas and its adsorbed state."], "run_times": ["a search for a fragment's poses with the learned potential PET-MAD (76 atoms): 466 s on 16 vCPUs (AMD EPYC).", "a search for a step's saddles with the learned potential PET-MAD (76 atoms): 679 s on 16 vCPUs (AMD EPYC).", "rev-vdW-DF2 search for a saddle and its ends in our DFT code, with the learned potential PET-MAD choosing the steps (76 atoms): 1,381 s on 16 vCPUs (AMD EPYC).", "rev-vdW-DF2 relaxation of a slab in our DFT code (64 atoms): 22 s on 16 vCPUs (AMD EPYC).", "rev-vdW-DF2 single point on a slab in our DFT code, with a search for lower electronic states, 3 runs (64 to 76 atoms): 40 to 566 s each on 16 vCPUs (AMD EPYC, Intel Xeon).", "r²SCAN+rVV10 single point on a slab in our DFT code, with a search for lower electronic states, 2 runs (64 to 76 atoms): 60 to 266 s each on 16 vCPUs (AMD EPYC, Intel Xeon).", "optB88-vdW single point on a slab in our DFT code, with a search for lower electronic states, 2 runs (64 to 76 atoms): 61 to 101 s each on 16 vCPUs (Intel Xeon).", "RPBE single point on a slab in our DFT code, with a search for lower electronic states, 2 runs (64 to 76 atoms): 22 to 55 s each on 16 vCPUs (AMD EPYC, Intel Xeon).", "searches for saddles and their ends with a learned potential, and not DFT (76 atoms): 18 s on one shared H100.", "rev-vdW-DF2 force constants of an adsorbate by finite differences in our DFT code, 2 runs (76 atoms): 533 to 880 s each on 16 vCPUs (AMD EPYC, Intel Xeon)."]}